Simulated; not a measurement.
{"formula": "InCl", "space_group": "Cmcm", "property": "lattice thermal conductivity", "of": {"temperature_K": 300}, "method": {"name": "harmonic phonons by finite displacements in r²SCAN+rVV10", "program": "Our DFT code for the forces and phonopy 4.13 for the interpolation, with our own scripts for the force constants and sums", "known_error": "In our tests of r²SCAN, 11 of 136 crystals with a measured structure had an imaginary mode, and in 7 crystals whose lowest mode was at 20i to 73i cm⁻¹, VASP's lay within 9 cm⁻¹ of it."}, "notes": ["Wavevectors q are in the reciprocal axes of the conventional cell.", "The remaining notes are on the crystal's structure and ground state.", "The gap of a halide in r²SCAN+rVV10 is typically 25 to 35% too narrow, by our tests."], "caution": "Some of these results are doubtful; see the notes after them.", "values": {"conductivity_W_per_m_K": null}, "structure": {"cell": {"a": 4.187, "b": 12.122, "c": 4.434}, "sites": [["In", "4c", 0, 0.1075, 0.25], ["Cl", "4c", 0, 0.3395, 0.25]], "relaxed_in": "r²SCAN+rVV10", "starting_structure": "a calculated one from the Materials Project"}, "ground_state": {"method": "r²SCAN+rVV10", "program": "our DFT code", "energy_above_hull_meV_per_atom": 7, "magnetic_order": "none"}, "notes_on_the_results": {"notes": ["No conductivity was calculated, since the Boltzmann equation needs every phonon to be real.", "There are imaginary modes at 2 of the 12 wavevectors that were calculated. The lowest calculated mode is 32i cm⁻¹ at q = (1/2, 0, 1/2). It has 90% of its kinetic energy on Cl and 10% on In. Cl moves furthest. So the crystal would distort at 0 K, unless zero-point motion prevents it. Heat can make such a structure stable, which harmonic phonons can't show."]}, "run_times": {"this_property": ["Our DFT code, r²SCAN+rVV10 single point, 7 runs (4 atoms, 288 k-points): 12 to 23 s each on 4 vCPUs, summing to 1.7 min.", "Our DFT code, r²SCAN+rVV10 single point, 36 runs: from 8 s (8 atoms, 144 k-points) to 37 s (16 atoms, 72 k-points) on 16 vCPUs, summing to 9.0 min.", "Our DFT code, r²SCAN DFPT permittivity and Born charges with their ground state (4 atoms, 200 k-points, further k-points of its own for the field's response): 27 s on 4 vCPUs (AMD EPYC).", "phonopy, phonon spectrum and thermal properties from given force constants (4 atoms): 2 s on 4 vCPUs (AMD EPYC).", "phonopy, phonon density of states from given force constants (4 atoms): 1 s on 4 vCPUs (AMD EPYC).", "Together these used 2.5 vCPU-hours."]}}